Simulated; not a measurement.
{"formula": "NaYbMnO3", "space_group": "Cmcm", "property": "magnetic ordering temperature, exchange couplings and magnons", "method": {"name": "r²SCAN linear response, with a classical Monte Carlo", "program": "The DFT code and UppASD 6.0.2", "known_error": "On insulators it came within a fifth of the measured ordering temperature for 10 of 16 in our first test, but within a quarter for only 3 of 11 in a second, where it gave 0.5 to 5 times the measured one."}, "notes": ["These values belong to the calculated collinear order, which may well not be the real one, and another order would have others.", "The spins are turned slightly, with all the electrons free to relax, and the energy is mapped on E = −Σ J e·e over pairs of unit vectors, so a positive J favours parallel spins.", "The response is on a k-mesh of 72 points, with 252 empty bands and a smearing of 0.05 eV.", "The response leaves out the U with which the crystal was relaxed.", "The Curie–Weiss temperature is much rougher than an ordering temperature, and can have the wrong sign where couplings compete.", "For Cr, Mn, Fe and Ni, r²SCAN's couplings are about 1.1 to 1.7 times too strong (judging by Alaei et al., arXiv:2504.15764). Classical spins order too low, which partly hides that in the temperature.", "The remaining notes are on the crystal's structure and ground state.", "r²SCAN binds trivalent Yb too weakly, by about 0.6 eV for each Yb atom beyond its usual error, and divalent YbCl₂ by 0.4, in our tests against measurement. It also puts Yb's filled 4f levels too high, which narrows the gap of a compound of divalent Yb or closes it.", "Beside the open 4f shell of trivalent Ce, Eu or Yb, the gap in r²SCAN+U usually opens at the 4f levels, and was 4 to 8 times too narrow in our tests on five oxides.", "r²SCAN+U can choose the wrong magnetic order, or give one to a crystal that really has none."], "caution": "Some of these results are doubtful; see the notes after them.", "values": {"neel_temperature_K": null}, "structure": {"cell": {"a": 3.437, "b": 12.895, "c": 8.8}, "sites": [["Na", "4c", 0, 0.3522, 0.25], ["Yb", "4a", 0, 0, 0], ["Mn", "4c", 0, 0.6036, 0.25], ["O", "4c", 0, 0.9892, 0.25], ["O", "8f", 0, 0.3909, 0.5316]], "relaxed_in": "r²SCAN+U (U = 1.7 eV on Mn)", "starting_structure": "a calculated one from the Open Quantum Materials Database"}, "ground_state": {"method": "r²SCAN+U", "program": "dft", "energy_above_hull_meV_per_atom": 231, "magnetic_order": "antiferromagnetic"}, "notes_on_the_results": {"notes": ["Because of the f moments of Yb, none of the figures below is given as a value.", "In this calculation it is an insulator. Its spins are Yb 0.97 and Mn 4.81 μB, with what they induce around them. Spin–orbit coupling is left out, and the functional describes the f moments of Yb badly, so what follows may be far from the truth.", "The chief couplings in meV, each with the first atom's number of such neighbours and how their spins lie: Yb–Mn −5.1 (2 at 3.09 Å, opposed), −3.2 (2 at 3.09 Å, parallel); Yb–Yb −0.6 (2 at 3.44 Å, opposed); Mn–Mn −41.1 (2 at 3.44 Å, opposed), −0.39 (4 at 6.05 Å, half opposed).", "All of one atom's couplings add up to: Yb +5.43, Mn +87.3 meV. In such a sum each counts as positive where it favours this order. The model fades them out between 7 and 14 Å, and each sum is of the faded ones, though the chief couplings are given whole. Pairs that the crystal's symmetry relates have different couplings in this order, which no Heisenberg model on a rigid lattice would give. The couplings are therefore averaged, and then add up to: Yb +1.65, Mn +83.6 meV. In the model, parallel spins lie 51 meV per spin above this order, with the structure held.", "Cooled in UppASD, the model ends in a spiral or canted state, 0.53 meV per spin below this order. That gain is 2.4% of the cooled state's energy. In that state the Yb–Mn pairs at 3.09 Å that are parallel in this order have a mean cosine of −0.10, and the Yb–Mn pairs at 3.09 Å that are opposed in this order have a mean cosine of −0.11. That is for the averaged couplings. With those that were calculated, a small turn lowers this order's energy.", "In a classical Monte Carlo (UppASD) the cooled state orders at 25 K, against 324 K in mean field. That state isn't the collinear order that was calculated. Couplings from small turns may not hold so far from the calculated order, so they suggest only that turning some spins would lower it. In two directions or three the order has next to no stiffness against a slow twist, since its couplings are weak there, or cancel. The Monte Carlo's figure then rests on what little holds the order together, and on the shape of the sample that was simulated, so it isn't given as a value. Whether and where the real crystal orders would also depend on quantum fluctuations and on the anisotropy, which is left out. The Curie–Weiss temperature is −339 K for these classical spins.", "With the same couplings, quantum spins that all had one S would have mean-field and Curie–Weiss temperatures (S + 1)/S times as large as these classical ones. But the model's moments differ in size, and if the real spins do too, no such factor holds.", "The remaining notes are on the crystal's structure and ground state.", "The crystal's relaxation moved far from the starting structure.", "In its magnetic order, a distortion strains the crystal by up to 0.3%, which is averaged out in the structure that is given."]}, "run_times": {"this_property": ["r²SCAN single point (24 atoms, 40 k-points, spin-polarised, light settings): 9 s on 16 vCPUs (AMD EPYC).", "r²SCAN single point with exchange couplings (24 atoms, 72 k-points, spin-polarised): 17 min on 16 vCPUs (AMD EPYC).", "UppASD, classical Heisenberg Monte Carlo temperature scan with the model's ground state (8 spins and 972 couplings per cell, supercells of some thousands of spins): 55 s on 16 vCPUs (AMD EPYC).", "Together these used 4.8 vCPU-hours."]}}